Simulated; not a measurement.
{"formula": "SrYAuTe3", "space_group": "Pnma", "property": "Mössbauer parameters", "of": {"nucleus": "197Au"}, "method": {"name": "r²SCAN+rVV10", "program": "dft", "known_error": "Those of linear gold(I) were 11 to 38% too small, and those of square-planar gold(III) up to 1.9 mm/s off, most of all where the measured one is near zero."}, "notes": ["Spin–orbit coupling is left out, which can move the gradients at and beside Au and Te. In our tests it moved some heavy elements' by next to nothing, and Bi's in Bi₂Se₃ by over half.", "The remaining notes are on the crystal's structure and ground state.", "Without spin–orbit coupling, a narrow gap in r²SCAN+rVV10 of a compound of Sb, Te, Hg or Tl can be too wide as well as too narrow.", "With spin–orbit coupling a gap in r²SCAN+rVV10 is usually too narrow, so it needn't be nearer the real one than the gap without."], "caution": "The crystal's structure or ground state is in some doubt; see the notes after the results.", "structure": {"cell": {"a": 14.48, "b": 4.353, "c": 11.658}, "sites": [["Sr", "4c", 0.2164, 0.25, 0.0524], ["Y", "4c", 0.0106, 0.25, 0.3274], ["Au", "4c", 0.4939, 0.25, 0.5885], ["Te", "4c", 0.1107, 0.25, 0.5621], ["Te", "4c", 0.3526, 0.25, 0.7525], ["Te", "4c", 0.381, 0.25, 0.375]], "relaxed_in": "r²SCAN+rVV10", "starting_structure": "a calculated one from the Open Quantum Materials Database"}, "values": {"sites": {"Au": {"isomer_shift_mm_per_s": null, "quadrupole_splitting_mm_per_s": 0.48, "Vzz_1e21_V_per_m2": 4.45, "asymmetry": 0.3, "Vzz_axis": "towards a neighbouring Te"}}}, "ground_state": {"method": "r²SCAN+rVV10", "program": "dft", "energy_above_hull_meV_per_atom": 8, "magnetic_order": "none"}, "notes_on_the_results": {"notes": ["The parameters are for atoms at rest. Velocities are for the γ ray of 77.3 keV. The splitting has the sign of eQVzz, for the ground level's tabulated quadrupole moment Q of +547 mb (Stone, IAEA, INDC(NDS)-0833, 2021).", "At Au the isomer shift comes out as −1.11 mm/s.", "By Löwdin's projections in the DFT code, Au's d orbitals hold 9.77 electrons, and dxy + dx²−y² − (dxz + dyz)/2 − dz² is −0.01, with z along the axis of Vzz. These counts move charge from anions to cations, so they compare only between sites with like neighbours, and to about 0.03 electron. A positive imbalance makes Vzz more positive, but uneven p orbitals, which aren't counted, often outweigh it.", "The isomer shift is against a source in Pt, from the density at the nucleus by a straight line that is fitted to the measured shifts of 12 sites. It misses those by nearly a fifth of their range, so the shift isn't given as a value.", "The remaining notes are on the crystal's structure and ground state.", "The ground state's band edges weren't searched for again with spin–orbit coupling, so its gap with that may be too wide."]}, "run_times": {"this_property": ["r²SCAN+rVV10 single point with electric field gradients (24 atoms, 60 k-points): 72 s on 4 vCPUs (Intel Xeon).", "r²SCAN+rVV10 single point (24 atoms, 60 k-points): 28 s on 16 vCPUs (AMD EPYC).", "Together these used 12 vCPU-minutes."]}}